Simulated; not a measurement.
{"formula": "Sc6NiP2", "space_group": "P-62m", "property": "magnetic moments under pressure", "method": {"name": "r²SCAN, from cells of slightly less and more volume with the shape and atoms relaxed, at 0 K", "program": "dft", "known_error": "In our tests of r²SCAN on three strongly magnetic metals, the net moment's fall with pressure was within 12% of the measured one in two of them, but three times too small in YFe₂, and in 29 crystals whose d ln m/d ln V was 1 or more, another meta-GGA found no magnetic order in half, and typically differed by a factor of two in the rest."}, "notes": ["The remaining notes are on the crystal's structure and ground state.", "r²SCAN can give a metal moments that are too large, or that the real one lacks, and can choose the wrong order."], "values": {"log_moment_slope_with_log_volume": 0.33, "hydrostatic_bulk_modulus_GPa": 91.4}, "structure": {"cell": {"a": 7.233, "c": 3.749}, "sites": [["Sc", "3f", 0.4125, 0, 0], ["Sc", "3g", 0.7502, 0, 0.5], ["Ni", "1a", 0, 0, 0], ["P", "2d", "1/3", "2/3", 0.5]], "relaxed_in": "r²SCAN", "starting_structure": "a guess, made by putting other elements into a structure that a learned potential had relaxed, and scaling its cell"}, "ground_state": {"method": "r²SCAN", "program": "dft", "energy_above_hull_meV_per_atom": 38, "magnetic_order": "ferromagnetic"}, "notes_on_the_results": {"notes": ["With 2% less and more volume (steps of 0.02 in ln V), and the shape and atoms relaxed, in the same magnetic order, the pressure changes by +1.90 and −1.76 GPa, which is a bulk modulus of 91.4 GPa. Each 1% of volume changes a by 0.29% and c by 0.43%.", "The integral of the spin density's size, which is 0.55 μB per atom, changes by −0.69% when squeezed and by +0.65% when stretched, so d ln m/d ln V is 0.33. The net moment changes by −0.018 and +0.016 μB per formula unit."]}, "run_times": {"this_property": ["r²SCAN relaxation in a fixed cell, 5 runs (9 atoms, 637 k-points, spin-polarised): from 18 s (1 step) to 26 s (3 steps) on 16 vCPUs (AMD EPYC), summing to 1.9 min."]}}